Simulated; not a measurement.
{"formula": "Pd6PtSi", "space_group": "R-3", "property": "optical response and colour of a metal", "method": {"name": "r²SCAN", "program": "dft", "known_error": "In our tests on 21 metals, its reflectance near 633 nm missed the measured one by 4 percentage points in the median, but by 19 to 28 in copper, TiN and AuAl₂, and in an earlier test by 38 in VN."}, "notes": ["The spectrum is that of independent particles, without local fields or spin–orbit coupling. The free electrons' damping isn't calculated, but taken as 0.1 eV. The transitions between bands are smeared by 0.1 eV, and their lifetimes, which would smooth peaks and dips, are left out.", "A reflectance is a flat surface's at normal incidence, and the colour is that of its mirror reflection in daylight. They and ε are means over polarisations. The film is free-standing and has that mean ε, and the sunlight is AM1.5G. The sphere is far smaller than the wavelength, and a value for a range is a mean over photon energy.", "The lowest plasmon is taken as the first energy at which ε₁ rises through zero with an ε₂ under 2, or under 5 if that zero is sharp."], "structure": {"cell": {"a": 7.397, "c": 7.704}, "sites": [["Pd", "18f", 0.0386, 0.2467, 0.6989], ["Pt", "3a", 0, 0, 0], ["Si", "3b", 0, 0, 0.5]], "relaxed_in": "r²SCAN", "starting_structure": "a calculated one from the Alexandria database"}, "values": {"unscreened_plasma_energy_of_free_electrons_eV": 3.83, "least_unscreened_plasma_energy_over_polarisations_eV": 3.7, "polarisation_of_plasmon_and_onset": "none, as they are those of the mean ε", "lowest_plasmon_eV": null, "interband_onset_eV": null, "reflectance_percent": {"450 nm": 51, "550 nm": 59, "633 nm": 63, "650 nm": 63}, "permittivity_at_633_nm": {"ε1": -8.3, "ε2": 19}, "interband_ε2": {"0.5 eV": 92, "0.75 eV": 65, "1 eV": 46, "1.25 eV": 34, "1.5 eV": 27, "2 eV": 18, "3 eV": 11, "5 eV": 5.5}, "plasmonic_quality_−ε1/ε2_at_633_nm": 0.44, "colour_CIELAB": {"L*": 81, "a*": 1, "b*": 8, "C*": 8}, "sunlight_absorbed_by_an_opaque_piece_percent": 36, "daylight_through_a_10_nm_film_percent": 27, "width_of_hyperbolic_range_eV": 0.0, "absorption_of_a_small_sphere_in_water_um2_per_um3": {"400 to 700 nm": 20, "700 to 1350 nm": 4.4}, "mean_interband_ε2_from_800_to_2500_nm": 50}, "ground_state": {"method": "r²SCAN", "program": "dft", "energy_above_hull_meV_per_atom": 81, "magnetic_order": "none"}, "notes_on_the_results": {"notes": ["The free electrons' plasma energy is 3.83 eV (3.7 across c and 4.1 along c). The mean ε₁ first rises through zero at 7.06 eV, but with an ε₂ of 3.4 that is too damped to count as a plasmon. With such a loss a zero counts only if its width is under a fifth of its energy, and this one's width is 3.99 eV. The mean ε has no plasmon up to 24 eV.", "The mean ε₂ of the transitions between bands is already over 1 at 0.3 eV, the lowest energy that is looked at, so no onset is given.", "At 633 nm, depending on the polarisation, it reflects 64% across c and 61% along c, a contrast of 3 points.", "The absorption of a small sphere of it in water has no strong, clear peak between 0.5 and 5 eV, but rises to 87 μm² per μm³ by 5 eV. The sphere's plasmon needs ε₁ near −3.5 and a small ε₂.", "From 6.96 eV to 7.26 eV, ε₁ is negative for one polarisation and positive for another. But to count as hyperbolic it has to be larger in size than ε₂ in both, and no such range is 0.05 eV wide. Within that stretch it comes nearest at 7.12 eV, where ε is 0.25 + 3.5i across c and −0.22 + 3.1i along c."]}, "run_times": {"this_property": ["r²SCAN single point with independent-particle optics (8 atoms, 540 k-points, 139 bands, k·p interpolation between the k-points): 4.5 min on 4 vCPUs (Intel Xeon)."]}}